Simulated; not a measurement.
{"formula": "MnSn(BO3)2", "space_group": "R-3", "property": "magnetic ordering temperature, exchange couplings and magnons", "method": {"name": "r²SCAN+U (U = 1.7 eV on Mn) fit to collinear orders' energies, with a classical Monte Carlo", "program": "The DFT code and UppASD 6.0.2", "known_error": "On oxides and fluorides with a U it was mostly too low, and came within a quarter of the measured ordering temperature for 7 of 9 in our first test but only 1 of 11 in a second, where it gave 0.1 to 2 times the measured one, and it was far too high for a ferromagnetic iodide."}, "notes": ["The couplings are from the energies of collinear orders, with the relaxed crystal held. 18 runs were made, in cells of up to 40 atoms. The k-meshes have 24 to 50 points.", "The magnons are from linear spin-wave theory without anisotropy.", "The Curie–Weiss temperature is much rougher than an ordering temperature, and can have the wrong sign where couplings compete.", "A coupling's neighbours are the number of such pairs that an atom of its first site has, on average.", "With the same couplings, quantum spins S would have mean-field and Curie–Weiss temperatures (S + 1)/S times as large as these classical ones.", "With a U the couplings and magnons may still be too strong. Classical spins order too low, which can hide that in the temperature.", "The values leave out spin–orbit coupling.", "The remaining notes are on the crystal's structure and ground state.", "In our tests on oxides of divalent Mn or Ni, the gap in r²SCAN with a U was mostly too narrow, by up to 1.8 eV.", "r²SCAN+U can choose the wrong magnetic order, or give one to a crystal that really has none."], "caution": "Some of these results are doubtful; see the notes after them.", "structure": {"cell": {"a": 4.783, "c": 15.339}, "sites": [["Mn", "3a", 0, 0, 0], ["Sn", "3b", 0, 0, 0.5], ["B", "6c", 0, 0, 0.2449], ["O", "18f", 0.0132, 0.2942, 0.2459]], "relaxed_in": "r²SCAN+U (U = 1.7 eV on Mn)", "starting_structure": "a measured one from the Crystallography Open Database"}, "values": {"neel_temperature_K": 0.93, "mean_field_temperature_K": 2.1, "curie_weiss_temperature_K": -6.3, "model_keeps_the_order": true, "magnon_bandwidth_meV": 0.41, "fastest_magnon_speed_km_per_s": 0.23, "slowest_magnon_speed_km_per_s": 0.08, "mean_spins_with_what_they_induce_μB": {"Mn": 5.0}, "chief_couplings": [{"pair": "Mn–Mn", "distance_Å": 4.78, "neighbours": 6, "spins": "67% opposed", "J_meV": -0.16}, {"pair": "Mn–Mn", "distance_Å": 5.81, "neighbours": 6, "spins": "67% opposed", "J_meV": -0.1}, {"pair": "Mn–Mn", "distance_Å": 8.28, "neighbours": 6, "spins": "67% opposed", "J_meV": -0.01}, {"pair": "Mn–Mn", "distance_Å": 8.92, "neighbours": 6, "spins": "67% opposed", "J_meV": 0.0}]}, "ground_state": {"method": "r²SCAN+U", "program": "dft", "energy_above_hull_meV_per_atom": 0, "magnetic_order": "antiferromagnetic"}, "notes_on_the_results": {"notes": ["They are fitted to E = −Σ J e·e over pairs of unit vectors, so a positive J favours parallel spins. There are 6 couplings, out to 8.9 Å, which take in those of longer bonds. Of the couplings, 2 are too small to tell from none, and taken as none. The fit misses the energies by 0.00 meV per spin, where those energies span 1.1 meV per spin.", "All of one atom's couplings add up to: Mn +0.55 meV. In such a sum each counts as positive where it favours this order. In the model, parallel spins lie 1.1 meV per spin above this order, with the structure held.", "In the model this order is stable against every small turn, so no spiral, canting or other order lies lower.", "Couplings that oppose this order cancel 50% of those that favour it. The Monte Carlo's figure is sensitive to errors in that share."]}, "run_times": {"this_property": ["r²SCAN+U single point, 16 runs (spin-polarised): from 11 s to 52 s (both of those: 40 atoms, 24 k-points) on 16 vCPUs, summing to 8.4 min.", "r²SCAN+U single point, 2 runs (20 atoms, 50 k-points, spin-polarised): 20 to 26 s each on 4 vCPUs (Intel Xeon).", "UppASD, classical Heisenberg Monte Carlo temperature scan with the model's ground state and spin waves (2 spins and 24 couplings per cell, supercells of some thousands of spins): 29 s on 16 vCPUs (AMD EPYC).", "Together these used 2.4 vCPU-hours."]}}